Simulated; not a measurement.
{"formula": "TiSn7O16", "space_group": "Immm", "property": "point defect", "of": {"defect": "interstitial H"}, "method": {"name": "DD-RSH-CAM supercell at one k-point, with the atoms held where r²SCAN left them after a search in PBEsol, and corrected for its size", "program": "Our DFT code for the hybrid's energies, with VASP 6.6.1 for the search and the defect's orbitals, our DFT code for the band gap and the permittivities, and pydefect 0.10.1 for the correction", "known_error": "This sort of defect wasn't checked systematically, but donors' levels deeper than 0.1 eV were 0.4 eV from measured ones on average, and anion vacancies' 0.2 eV. Those checks against measurement, and any on this hybrid's levels in the notes, took its energies from VASP, and weren't repeated with our DFT code's, which are used here."}, "notes": ["Charges from +1 to −1 were calculated, in a supercell of 96 atoms whose images lie 9.5 Å apart. There, at one mean-value k-point, away from Γ, VASP relaxed eleven defect structures with PBEsol, and then, with r²SCAN, the best at each charge that the defect held. A relaxation stops, often at its first step in the second functional, once it is predicted to gain under 4 meV more in the first or 8 meV in the second, and that gain is counted. One that runs out of steps may have up to 50 meV left. The size correction (after Kumagai and Oba) uses a static permittivity of 13.3 to 18.1 by axis.", "Only its likeliest places were calculated, so a lower one may have been missed. Only the nearest neighbours are listed, so longer bonds may be left out.", "The remaining notes are on the crystal's structure and ground state.", "The gap in r²SCAN is typically 20 to 30% too narrow, by our tests."], "values": {"host_band_gap_eV": 4.57, "stable_charges": [1, 0], "further_charges_may_be_stable": true, "transition_levels": [{"charges": "+1/0", "above_valence_band_eV": 3.83, "below_conduction_band_eV": 0.74}]}, "structure": {"cell": {"a": 6.7, "b": 6.708, "c": 12.692}, "sites": [["Ti", "2a", 0, 0, 0], ["Sn", "2c", 0.5, 0.5, 0], ["Sn", "4i", 0, 0, 0.2474], ["Sn", "4j", 0.5, 0, 0.1236], ["Sn", "4j", 0.5, 0, 0.3757], ["O", "4e", 0.2988, 0, 0], ["O", "4f", 0.1955, 0.5, 0], ["O", "8l", 0, 0.1904, 0.1189], ["O", "8l", 0, 0.1944, 0.374], ["O", "8m", 0.3058, 0, 0.2499]], "relaxed_in": "r²SCAN", "starting_structure": "an ordered model of a disordered alloy, made by putting other elements into a structure from the Materials Project or the Crystallography Open Database and relaxing it with the learned potential PET-OMat"}, "ground_state": {"method": "r²SCAN", "program": "our DFT code", "energy_above_hull_meV_per_atom": 15, "magnetic_order": "none"}, "notes_on_the_results": {"notes": ["VASP then ran DD-RSH-CAM on two of the defect's structures and on the perfect cell, with the atoms held. Those are the states that were stable in r²SCAN or might become so, and the hybrid hasn't tested any other charge. The valence-band top is the perfect cell's highest level, moved by r²SCAN's step from its k-point to the true top, and the gap of 4.6 eV is DD-RSH-CAM's by our DFT code. These values leave out spin–orbit coupling, which hardly changes the ground state's gap. DD-RSH-CAM's share of exact exchange falls from 100% at short range to 23% at long range, which is the inverse of the crystal's electronic permittivity, and is half way between at 0.3 Å. Where a band edge is made of d levels whose shell isn't full, DD-RSH-CAM's gap can be far too wide: by 1 to 3 eV in the monoxides from MnO to NiO (Liu et al., 2020, J. Phys.: Condens. Matter 32, 015502). In our tests it is 0.7 eV too wide in TiO₂, whose shell is empty, and in LiCoO₂, whose cobalt has no moment, it is 6.5 eV where HSE06 gives 4.2. Our DFT code then ran each of VASP's DD-RSH-CAM supercells again, with its own PAW files, starting from VASP's spins, and sought no other spin. The hybrid's energies and forces, the potentials for its size corrections and the perfect cell's levels are all our DFT code's. VASP's runs give only the shapes and heights of the defect's orbitals, which decide whether a state counts, and the atoms' shares of the spin.", "As the Fermi level rises through the gap, the defect's charge goes from +1 to 0. (+1/0) lies 3.83 eV above the valence-band top and 0.74 eV below the conduction-band bottom. No negative state was found to be stable in the gap (but no starting structure put a second electron into the first one's distortion).", "Counting from the valence-band top, the study from r²SCAN's energies, in HSE06's gap of 3.4 eV, has (+1/0) at 2.81 eV. That puts (+1/0) 0.58 eV below HSE06's conduction-band bottom. That study's energy at a charge of 0 isn't plain r²SCAN's, whose self-interaction tends to spread a carrier. The trapped electron's energy is taken from its orbital, as calculated in the same structure without that carrier.", "At a charge of +1, it has 1 O at 0.99 Å. At a charge of 0, with one unpaired electron and 90% of the atoms' spin on one Ti, it has 1 O at 0.99 Å.", "With self-interaction taken out, the study in r²SCAN traps an electron 0.58 eV from the conduction-band bottom, at a charge of 0. Methods can differ by half an eV or more on such a carrier, even on one structure."]}, "run_times": {"this_property": ["Our DFT code, r²SCAN DFPT permittivity and Born charges with their ground state (24 atoms, 72 k-points, further k-points of its own for the field's response): 33 s on 16 vCPUs (AMD EPYC).", "Our DFT code, RPA@r²SCAN dielectric matrix at one q-point with its ground state (24 atoms, 4 k-points, 1,190 empty bands, 150 eV screening cutoff): 45 s on 16 vCPUs (AMD EPYC).", "Our DFT code, DD-RSH-CAM single point (24 atoms, 32 k-points): 82 s on 16 vCPUs (AMD EPYC).", "Our DFT code, r²SCAN single point (24 atoms, 32 k-points): 19 s on 4 vCPUs (Intel Xeon).", "Our DFT code, HSE06 single point (24 atoms, 32 k-points): 62 s on 16 vCPUs (AMD EPYC).", "Our DFT code, r²SCAN single point with band energies (24 atoms, 75 k-points, bands at 4 k-points): 23 s on 4 vCPUs (Intel Xeon).", "Our DFT code, r²SCAN DFPT Γ-point phonons, permittivity and Born charges with their ground state (24 atoms, 72 k-points, further k-points of its own for the field's response): 95 s on 16 vCPUs (AMD EPYC).", "pydefect, finite-size charge corrections, 21 runs: 2 to 6 s each on 4 vCPUs, summing to 72 s.", "Our DFT code, DD-RSH-CAM single point of a supercell, 3 runs (1 k-point): from 13 min (97 atoms) to 33 min (97 atoms, spin-polarised) on 4 vCPUs (Intel Xeon), summing to 61 min.", "Its runs, timed or not, include those on the perfect crystal, and the semilocal search for the defect's structures."]}}